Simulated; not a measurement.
{"formula": "Ba3Al2N4", "space_group": "C2/c", "property": "effective masses", "method": {"name": "r²SCAN without spin–orbit coupling or phonons, as the bare bands' conductivity masses, averaged over each edge's carriers at 300 K", "program": "The DFT code and BoltzTraP2 26.3.1", "known_error": "In our tests against HSE06 with spin–orbit coupling, r²SCAN's mean masses were 8% off for the electrons of 12 semiconductors and 13% off for the holes of nine, which were mostly too light."}, "notes": ["A carrier's mass is the harmonic mean over directions.", "The distance to the next band is the least at one k-point, among the states within 0.1 eV of the edge.", "Coordinates of k are in the reciprocal axes of the conventional cell.", "The remaining notes are on the crystal's structure and ground state.", "The gap in r²SCAN is typically 20 to 30% too narrow, by our tests."], "caution": "The crystal's structure or ground state is in some doubt; see the notes after the results.", "structure": {"cell": {"a": 11.891, "b": 8.98, "c": 5.905, "beta": 93.45}, "sites": [["Ba", "4e", 0, 0.1007, 0.25], ["Ba", "8f", 0.1244, 0.3622, 0.5726], ["Al", "8f", 0.2138, 0.1181, 0.9362], ["N", "8f", 0.1352, 0.2977, 0.0196], ["N", "8f", 0.1871, 0.0514, 0.629]], "relaxed_in": "r²SCAN", "starting_structure": "a guess, made by putting other elements into a known structure and scaling its cell"}, "values": {"electron_mass_mₑ": 1.0, "electron_masses_by_direction_mₑ": {"at 7° from the normal to the bc plane": 0.65, "at 7° from c": 1.2, "along b": 2.0}, "electron_density_of_states_mass_mₑ": 1.2, "effective_density_of_conduction_states_at_300_K_per_cm3": 3.5e+19, "conduction_bottom_at": "Γ", "distance_to_the_next_conduction_band_eV": 0.26, "hole_mass_mₑ": 1.7, "hole_masses_by_direction_mₑ": {"normal to the bc plane": 1.1, "along c": 1.9, "along b": 3.4}, "hole_density_of_states_mass_mₑ": 4.5, "effective_density_of_valence_states_at_300_K_per_cm3": 2.4e+20, "valence_top_at": "near k = (0.33, 0, 0.41)", "distance_to_the_next_valence_band_eV": 0.01}, "ground_state": {"method": "r²SCAN", "program": "dft", "energy_above_hull_meV_per_atom": 91, "magnetic_order": "none"}, "notes_on_the_results": {"notes": ["The remaining notes are on the crystal's structure and ground state.", "The crystal's relaxation moved far from the starting structure.", "The crystal lies 91 meV per atom above another structure of this formula, one from the Materials Project in space group Pnna."]}, "run_times": {"this_property": ["r²SCAN single point with band energies, 5 runs (18 atoms, 30 k-points): from 8 s (bands at 57 k-points) to 18 s (bands at 320 k-points) on 16 vCPUs (AMD EPYC), summing to 74 s.", "r²SCAN single point with band energies (18 atoms, 30 k-points, bands at 1 k-point): 10 s on 4 vCPUs (AMD EPYC).", "BoltzTraP2, band interpolation and Boltzmann transport (18 atoms, 7 bands, 552 irreducible k-points): 5 s on 4 vCPUs (AMD EPYC).", "Together these used 21 vCPU-minutes."]}}